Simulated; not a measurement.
{"material": "amorphous Si₇₁B₂₃P₆ oxide", "family": "silicate glasses and oxynitrides", "design": {"base": "Si", "second": "P", "second_percent": 6, "third": "B", "third_percent": 23, "fourth": null, "fourth_percent": 0, "nitrogen": 0}, "nominal_atomic_percent": {"B": 7.89, "O": 65.69, "P": 2.06, "Si": 24.36}, "method": "The learned potential PET-MAD-S 1.6 cooled 6 melts of about 100 atoms (starting temperature 4500 K) at 120 K/ps, with its pressure corrected to DFT's, to 45% of their starting temperature, and then to 300 K in a few ps. r²SCAN+rVV10 then relaxed each glass's atoms and volume at 0 K. Springs kept the hot anions from pairing. So fast a quench leaves more disorder than a real glass has, and the composition may really crystallise or unmix. VASP then calculated the cells in r²SCAN+rVV10 at one k-point, without spin. A cell counts as relaxed if no force is over 0.15 eV/Å. A learned potential proposes how the ions follow a strain or a field, and directions in which it slides are pinned. That can leave one cell's modulus a fifth too high. The moduli are Voigt's averages, an upper bound. Neighbours are counted within 1.32 times the cation's usual distance to its three nearest anions, and their means are over the cations. The mean bond length averages each kind of bond's median. The formation energy is from the elements' crystals and molecules, whose runs had their own cutoff and k-meshes, with no correction. The electrons' responses are plain r²SCAN's. The spectrum is of independent electrons on a finer mesh, with the empty bands raised by HSE06's shift. Tauc's line is fitted where α is 30,000 to 200,000 per cm, and no gap is given where it ends well below the cells' lowest transitions. The index is at 633 nm, from ε∞ in a finite field, with that spectrum's dispersion.", "check_against_measurements": {"summary": "Against measurements on dense films and bulk glasses of oxides and oxynitrides, this method's mean error, and its root-mean-square error in a change, were: density 1% low and 5% (45 cases); Young's modulus 18% low and 21% (29 cases); index 1% high and 3% (34 cases); dielectric constant κ 3% low and 37% (76 cases); Tauc gap 13% low and 23% (31 cases, and 1 with no value). Over amorphous materials of all sorts, they were 1% high and 2% for 50 bond lengths, and 1% high and 13% for 53 coordination numbers. No formation energy or thermal conductivity was compared.", "properties": {"density": {"bar": "met", "least_change_taken_as_resolved": "12%"}, "Young's modulus": {"bar": "missed, with an error in a change of 21% (23% among films), against a bar of 11% and 64% for predicting no change", "least_change_taken_as_resolved": "26%"}, "refractive index": {"bar": "missed, with an error in a change of 4.1% among films, against a bar of 3.5% and 19% for predicting no change", "least_change_taken_as_resolved": "7%"}, "dielectric constant κ": {"bar": "missed, with an error in a change of 37% (45% among films), against a bar of 15% and 90% for predicting no change", "least_change_taken_as_resolved": "57%"}, "Tauc gap": {"bar": "missed, with an error in a change of 23%, against a bar of 9% and 39% for predicting no change", "least_change_taken_as_resolved": "26%"}, "mean bond length": {"bar": "missed, with an error in a change of 2.7% among films, against a bar of 2% and 22% for predicting no change", "least_change_taken_as_resolved": "4%"}, "mean coordination number": {"bar": "missed, with an error in a change of 13% (15% among films), against a bar of 10% and 69% for predicting no change", "least_change_taken_as_resolved": "17%"}}}, "density_g_per_cm3": {"mean": 2.139, "standard_error": 0.049, "cells": 6}, "youngs_modulus_gpa": {"mean": 50.261, "standard_error": 2.039, "cells": 6}, "refractive_index": {"mean": 1.467, "standard_error": 0.012, "cells": 4}, "static_dielectric_constant": {"mean": 3.789, "standard_error": 0.09, "cells": 4}, "tauc_gap_ev": {"mean": 8.108, "standard_error": 0.075, "cells": 4}, "mean_coordination": {"mean": 3.768, "standard_error": 0.007, "cells": 6}, "mean_bond_length_angstrom": {"mean": 1.568, "standard_error": 0.001, "cells": 6}, "formation_energy_ev_per_atom": {"mean": -2.831, "standard_error": 0.008, "cells": 6}, "reuss_lower_bound_on_youngs_modulus_gpa": 36.664, "neighbours": {"B": {"O": {"number": 3.0, "median_distance_angstrom": 1.368}}, "O": {"B": {"number": 0.364, "median_distance_angstrom": 1.368}, "P": {"number": 0.121, "median_distance_angstrom": 1.56}, "Si": {"number": 1.485, "median_distance_angstrom": 1.618}}, "P": {"O": {"number": 4.0, "median_distance_angstrom": 1.56}}, "Si": {"O": {"number": 4.0, "median_distance_angstrom": 1.618}}}, "spectrum": {"note": "Near and below the gap it includes the defect states that so fast a quench leaves.", "photon_energy_ev": [7.1, 7.6, 8.1, 8.6, 9.1, 9.6, 10.1, 10.6, 11.1], "epsilon_2": [0.01, 0.017, 0.033, 0.101, 0.279, 0.65, 1.163, 1.386, 1.607]}, "notes_on_the_results": {"remarks": ["HSE06's highest filled and lowest empty levels at Γ, which may be a defect's, lie 7.06, 4.89, 6.97, 6.60 eV apart in the cells. It puts the six levels on each side of the gap 1.13 eV further apart, on average, than r²SCAN does.", "Tauc's line is fitted to the cells' mean r²SCAN spectrum of independent electrons, raised by that much, where α is 30,000 to 200,000 cm⁻¹. α first reaches 10,000 cm⁻¹ at 8.20 eV and 100,000 cm⁻¹ at 9.25 eV.", "The cells' own indices are 1.462, 1.434, 1.487, 1.484, and those cells' mean density is 2.166 g/cm³."]}, "run_times": ["melt and quench on the learned potential PET-MAD-S 1.6 (with VASP's single points, to correct its pressure), 6 runs (99 to 102 atoms): 4,566 to 5,981 s each on 4 vCPUs (AMD EPYC).", "r²SCAN+rVV10 relaxation in VASP, 6 runs (99 to 102 atoms): 190 to 854 s each on 16 vCPUs (AMD EPYC, Intel Xeon).", "r²SCAN response to a field in VASP, 4 runs (99 to 102 atoms): 1,944 to 5,755 s each on 16 vCPUs (AMD EPYC).", "r²SCAN response to a field in VASP (again, by damped steps, as the Born charges had missed their sum rule), 3 runs (99 to 102 atoms): 1,089 to 2,491 s each on 16 vCPUs (AMD EPYC, Intel Xeon).", "r²SCAN+rVV10 force constants in VASP, 4 runs (99 to 102 atoms): 378 to 977 s each on 16 vCPUs (AMD EPYC, Intel Xeon).", "r²SCAN+rVV10 elastic constants in VASP, 6 runs (99 to 102 atoms): 759 to 1,349 s each on 16 vCPUs (AMD EPYC, Intel Xeon).", "HSE06 levels in VASP, 4 runs (99 to 102 atoms): 158 to 221 s each on 16 vCPUs (AMD EPYC, Intel Xeon).", "r²SCAN optical spectrum in VASP, 4 runs (99 to 102 atoms): 551 to 1,055 s each on 16 vCPUs (AMD EPYC, Intel Xeon)."]}